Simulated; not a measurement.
{"formula": "Ba2ZrO4", "space_group": "I4/mmm", "property": "vacancy", "of": {"defect": "Ba vacancy", "charge": 0}, "method": {"name": "r²SCAN supercell, relaxed in a fixed cell", "program": "dft", "known_error": "In 25 pure metals the vacancy's energy was 0.3 eV from the measured one on average and up to 1.1 eV off, and five vacancies other than O's in compounds with a gap were 0.2 to 1.1 eV too low; no alloy or metallic compound was checked, and of magnetic compounds only two oxides, whose O vacancies were 0.3 and 0.9 eV too high."}, "notes": ["It is in a supercell of 63 atoms that repeats every 11.2 Å.", "In the compound the chemical potential of Ba is at most its element's, and wherever it is lower, the vacancy costs less by as much.", "Only the neutral defect was calculated, though in a crystal with a gap a charged one may cost less.", "The remaining notes are on the crystal's structure and ground state.", "The gap in r²SCAN is typically 20 to 30% too narrow, by our tests."], "caution": "Some of these results are doubtful; see the notes after them.", "structure": {"cell": {"a": 4.196, "c": 13.474}, "sites": [["Ba", "4e", 0, 0, 0.3527], ["Zr", "2a", 0, 0, 0], ["O", "4c", 0, 0.5, 0], ["O", "4e", 0, 0, 0.1572]], "relaxed_in": "r²SCAN", "starting_structure": "a calculated one from the Materials Project"}, "values": {"formation_energy_with_its_atom_put_in_its_element_eV": 8.51, "the_same_with_no_atom_moved_eV": 9.97, "element_as": "bcc Ba (space group Im-3m)", "change_of_net_moment_muB": null}, "ground_state": {"method": "r²SCAN", "program": "dft", "energy_above_hull_meV_per_atom": 0, "magnetic_order": "none"}, "notes_on_the_results": {"notes": ["Relaxing moves the nearest atoms: 9 O by 0.07 to 0.28 Å outwards.", "It has no moment. A state with 1.9 μB lies 0.05 eV lower in this cell. It was set aside, since it lies higher once each has its estimated correction for band filling. That estimate is rough for such a vacancy, so its moment is unsure. The crystal's gap in r²SCAN is 3.61 eV, and the vacancy leaves 2.0 holes in the valence band or near it. Electrons or holes crowd the band of so small a cell, and an estimate of that, 0.22 eV, has been taken off the energy. Even so, the vacancy's energy can lie 0.5 eV from a lone one's.", "Many real oxides, nitrides and halides trap a hole on one or two anions beside a cation's vacancy, and a functional without exact exchange tends to spread it. So such a vacancy's empty levels may lie much deeper in the gap, and nothing here shows that it is a shallow acceptor.", "A learned potential (PET-OMat) gave DFT its first guess, and found no other low minimum by pushing the atoms around this vacancy. Three further starting structures for DFT had a new bond between two of the vacancy's anions. Those gave no clearly lower form. Also relaxed: the same site from a starting structure with bonded anions, 0.42 eV higher (its largest move is O's 1.30 Å and its shortest new contact is O–O at 1.50 Å); the same site from a starting structure with bonded anions, 0.49 eV higher (its largest move is O's 2.75 Å, its shortest new contact is O–O at 1.46 Å and its highest filled level lies about 0.7 eV above the valence band); the same site from a starting structure with bonded anions, 1.46 eV higher (its largest move is O's 0.85 Å and its shortest new contact is O–O at 1.51 Å)."]}, "run_times": {"this_property": ["The learned potential PET-OMat, relaxations of a supercell with a vacancy (62 atoms, 1 defect position): 47 s on 16 vCPUs (AMD EPYC).", "r²SCAN relaxation in a fixed cell, 6 runs (2×2×2 k-mesh): from 28 s (62 atoms, 5 steps) to 56 s (62 atoms, 14 steps) on 16 vCPUs (AMD EPYC), summing to 4.2 min.", "r²SCAN single point, 9 runs (62 atoms): from 22 s (16 k-points) to 49 s (2×2×2 k-mesh, spin-polarised) on 16 vCPUs (AMD EPYC), summing to 5.2 min.", "r²SCAN single point, 3 runs: from 6 s (7 atoms, 72 k-points) to 49 s (62 atoms, 2×2×2 k-mesh) on 4 vCPUs (AMD EPYC), summing to 61 s.", "Together these used 2.8 vCPU-hours.", "Its runs, timed or not, include those on the perfect crystal, but not any shared ones behind its element's energy."]}}